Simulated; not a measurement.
{"formula": "LaNiZn3", "space_group": "Cmcm", "property": "plasma frequency and Fermi velocity", "method": {"name": "r²SCAN", "program": "The DFT code and BoltzTraP2 26.3.1", "known_error": "In our tests on 28 metals, its plasma frequencies missed the measured ones by 13% in the median and were mostly too high, most of all in the magnets Fe and FeSn, at 1.7 and 2.6 times the measured."}, "notes": ["BoltzTraP2 interpolated the bands from 1304 irreducible k-points. The sums over the Fermi surface are at 300 K, without spin–orbit coupling. The plasma frequency is Drude's, unscreened. All electrons are taken to have one mean free path λ, which isn't calculated. Correlations that make electrons heavier are left out."], "values": {"plasma_frequency_eV": 4.27, "rms_fermi_velocity_1e5_m_per_s": 4.8, "resistivity_times_mean_free_path_1e-16_ohm_m2": 14.2, "lowest_plasma_frequency_eV": 3.57, "highest_plasma_frequency_eV": 4.58, "resistivity_times_mean_free_path_along_best_axis_1e-16_ohm_m2": 12.2, "resistivity_times_mean_free_path_along_worst_axis_1e-16_ohm_m2": 20.3}, "structure": {"cell": {"a": 6.527, "b": 10.015, "c": 5.554}, "sites": [["La", "4c", 0, 0.2404, 0.25], ["Ni", "4c", 0, 0.6453, 0.25], ["Zn", "4c", 0, 0.8886, 0.25], ["Zn", "8e", 0.2861, 0, 0]], "relaxed_in": "r²SCAN", "starting_structure": "a calculated one from the Alexandria database"}, "ground_state": {"method": "r²SCAN", "program": "dft", "energy_above_hull_meV_per_atom": 50, "magnetic_order": "none"}, "notes_on_the_results": {"notes": ["The plasma frequency is 4.58 eV along a, 4.57 along c and 3.57 along b, with a root mean square of 4.27. On their own k-mesh, these sums have 0.55 states per eV and atom at the Fermi level.", "The resistivity times λ is 12.2 × 10⁻¹⁶ Ω m² along c, 12.6 along a and 20.3 along b, with a harmonic mean of 14.2."]}, "run_times": {"this_property": ["r²SCAN single point with band energies, 7 runs (10 atoms, 240 k-points): from 8 s (bands at 84 k-points) to 39 s (bands at 1,304 k-points) on 16 vCPUs (AMD EPYC), summing to 2.1 min.", "BoltzTraP2, band interpolation and Boltzmann transport, 4 runs (10 atoms, 6 bands): from 3 s (84 irreducible k-points) to 16 s (1,304 irreducible k-points) on 4 vCPUs (AMD EPYC), summing to 28 s.", "Together these used 36 vCPU-minutes."]}}